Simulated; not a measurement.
{"formula": "Sr3Al3Ge2SbO14", "space_group": "P321", "property": "point defect", "of": {"defect": "F on O's site", "site": ["O", "2d", "1/3", "2/3", 0.8167]}, "method": {"name": "r²SCAN supercell at one k-point, searched from several starting structures in PBEsol, corrected for its size, and set against HSE06's band edges", "program": "VASP 6.6.1, with our DFT code for the band edges and the permittivity, and pydefect 0.10.1 for the correction"}, "notes": ["The remaining notes are on the crystal's structure and ground state.", "The gap in r²SCAN is typically 20 to 30% too narrow, by our tests."], "caution": "Some of these results are doubtful; see the notes after them.", "structure": {"cell": {"a": 8.311, "c": 5.051}, "sites": [["Sr", "3e", 0.4259, 0, 0], ["Al", "3f", 0.7512, 0, 0.5], ["Ge", "2d", "1/3", "2/3", 0.4771], ["Sb", "1a", 0, 0, 0], ["O", "2d", "1/3", "2/3", 0.8167], ["O", "6g", 0.0968, 0.2195, 0.7633], ["O", "6g", 0.1586, 0.6998, 0.334]], "relaxed_in": "r²SCAN", "starting_structure": "a calculated one from the Materials Cloud three-dimensional crystals database, as copied in the data set Massive Atomic Diversity"}, "values": {"host_band_gap_eV": 5.47, "stable_charges": [1, -1], "transition_levels": [{"charges": "+1/-1", "above_valence_band_eV": 3.94, "below_conduction_band_eV": 1.53}], "formation_energy_with_fermi_level_at_valence_band_top_eV": {"+1": -2.12, "0": 2.27, "-1": 5.76}, "formation_energy_with_fermi_level_in_mid_gap_eV": 0.61, "growth_for_these_energies": {"favours_the_defect": "most", "chemical_potentials_from_elements_at_0_K_eV": {"F": -4.02, "O": -2.48}, "in_equilibrium_with": ["elemental Sb", "solid Sr₃Al₂Ge₄O₁₄ from our own calculations", "solid SrF₂ from the Materials Project", "solid Al₂GeO₅ (structure by analogy)"]}, "capture_of_a_carrier": {"charge_before": -1, "captures": "hole", "zero_phonon_line_eV": 3.5, "relaxation_energy_eV": 1.74, "mean_phonon_energy_meV": 48, "huang_rhys_factor": 36.6, "classical_barrier_to_nonradiative_capture_eV": 0.44, "emission_peak_if_radiative_eV": 1.76, "emission_width_at_300_K_eV": 0.8}}, "ground_state": {"method": "r²SCAN", "program": "our DFT code", "energy_above_hull_meV_per_atom": 0, "magnetic_order": "none"}, "notes_on_the_results": {"notes": ["Charges from +1 to −1 were calculated, in a supercell of 69 atoms whose images lie 9.7 Å apart. There, at one mean-value k-point, away from Γ, VASP relaxed 13 defect structures with PBEsol, and then, with r²SCAN, the best at each charge that the defect held. A relaxation stops, often at its first step in the second functional, once it is predicted to gain under 4 meV more in the first or 8 meV in the second, and that gain is counted. One that runs out of steps may have up to 50 meV left. The size correction (after Kumagai and Oba) uses a static permittivity of 9.5 to 12.5 by axis. Of three sites it is on the one that is lowest at a charge of +1, by 0.04 and 0.37 eV in PBEsol. Its other charges were started only there, and on another site its levels may differ.", "Aligned by the mean electrostatic potential, HSE06's valence-band top lies 0.83 eV below r²SCAN's, and its conduction-band bottom 0.30 eV above r²SCAN's, whose gap is 4.34 eV with the supercell's settings. These values leave out spin–orbit coupling, which hardly changes the ground state's gap. Unless it is said below, a deep level stays put while those edges move, so its depth changes by that edge's shift.", "The level (+1/−1) takes more than one electron at once (negative U), and there the charge 0 lies 0.44 eV higher.", "At a charge of +1, it has 1 Ge at 1.83 Å, where O had 1 Ge at 1.72 Å. At a charge of −1, it has 1 Ge at 2.18 Å, 3 O at 2.49 Å and 3 Sr at 2.55 Å, where O had 1 Ge at 1.72 Å and 3 Sr at 2.64 Å (of which 1 Ge is now 2.85 Å away), and lies 1.2 Å off the site, and 3 O atoms have moved 0.7 Å off their sites.", "At a charge of −1 the defect can capture a hole from the valence-band top, which frees 3.50 eV. The atoms then move, by 6.0 amu^½ Å in mass-weighted distance, and give 1.74 eV to phonons, so the emission peaks at 1.76 eV. Of that relaxation, 0.43 eV is the correction for the cell's size, mostly for the ions' polarisation beyond it. The motion and its forces are only those within the cell. By the forces that set off that motion, the phonons' mean energy is 48 meV, and so the Huang–Rhys factor is 37. That makes the band 0.68 eV wide at half its height in the cold, and 0.80 eV at 300 K. The two states' parabolas cross 0.44 eV up, which is the classical barrier to capture without light. Any error in HSE06's gap passes into these energies. This capture is at the level (0/−1), 3.50 eV above the valence-band top and 1.97 eV below the conduction-band bottom. That isn't among the levels above, since the state at a charge of 0 misses being stable by 0.44 eV where it comes nearest. In that state, with one unpaired electron and 57% of the atoms' spin on one Ge and one F, it has 1 Ge at 2.24 Å and 3 Sr at 2.58 Å, where O had 1 Ge at 1.72 Å and 3 Sr at 2.64 Å, and lies 0.5 Å off the site. Stiff modes rule the phonons' mean energy, so the Huang–Rhys factor is a lower bound. The hole is taken from its band's edge, though by this method it first traps itself in this crystal, by 0.85 eV, which would lower the zero-phonon line by as much. In our tests in GaN, this method's emission peaks were 0.15 to 0.9 eV too low.", "F₂ and O₂ are taken as no richer than at 1000 K and 1 bar, and all else is at 0 K. With the Fermi level less than 2.12 eV above the valence-band top its energy is below zero, so it would form until it had pushed the Fermi level back.", "Only the nearest neighbours are listed, so longer bonds may be left out. HSE06 often makes so wide a gap too narrow, by a few tenths of an eV or, in the widest, by over 2 eV, so levels may lie further from one edge or both than is given, and one just inside the true gap may be missed. The edges' error also passes into the formation energies of charged states, and of those with a shallow or localised carrier."], "on_the_method": {"known_error": "Twenty donors' levels were 0.15 eV from measured ones on average, but the seven deeper than 0.1 eV were 0.4 off and the worst 1.4; formation energies were 0.5 eV off for Schottky and Frenkel pairs, nearly all in halides, and a like calculation of neutral oxygen vacancies was 0.8 eV off."}}, "run_times": {"this_property": ["Our DFT code, r²SCAN single point (23 atoms, 36 k-points): 21 s on 4 vCPUs (Intel Xeon Platinum 8259CL).", "Our DFT code, HSE06 single point with band energies (23 atoms, 36 k-points, bands at 2 k-points): 74 s on 16 vCPUs (AMD EPYC).", "Our DFT code, r²SCAN single point with band energies (23 atoms, 72 k-points, bands at 4 k-points): 18 s on 4 vCPUs (AMD EPYC).", "Our DFT code, r²SCAN DFPT Γ-point phonons, permittivity and Born charges with their ground state (23 atoms, 36 k-points, further k-points of its own for the field's response): 71 s on 16 vCPUs (AMD EPYC).", "pydefect, finite-size charge corrections, 13 runs: 2 to 3 s each on 4 vCPUs (AMD EPYC), summing to 37 s.", "Its runs, timed or not, include those on the perfect crystal, and any on an element, but not those behind its hull of competing phases."]}}